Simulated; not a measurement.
{"formula": "FeGaF6", "space_group": "R-3", "property": "band gap and magnetic moments under pressure", "method": {"name": "r²SCAN+U (U = 2.5 eV on Fe), from cells of slightly less and more volume with the shape and atoms relaxed, at 0 K", "program": "dft", "known_error": "In our tests of r²SCAN on nine mostly stiff crystals without moments, the gap's dE/d ln V was on average 1.0 eV from the measured one and its dE/dP 7 meV per GPa, though a soft crystal's error per GPa can be many times that, and those tests say nothing of a magnet's slopes."}, "notes": ["The remaining notes are on the crystal's structure and ground state.", "In our tests on five chlorides and bromides, the gap in r²SCAN with a U was up to 1.5 eV too narrow. We have tested no fluoride, whose gap may be several eV too narrow.", "r²SCAN+U can choose the wrong magnetic order, or give one to a crystal that really has none."], "caution": "Some of these results are doubtful; see the notes after them.", "structure": {"cell": {"a": 5.016, "c": 13.287}, "sites": [["Fe", "3a", 0, 0, 0], ["Ga", "3b", 0, 0, 0.5], ["F", "18f", 0.005, 0.3865, 0.2489]], "relaxed_in": "r²SCAN+U (U = 2.5 eV on Fe)", "starting_structure": "a calculated one from the Alexandria database"}, "values": {"gap_slope_with_pressure_meV_per_GPa": 6.5, "gap_slope_with_log_volume_eV": -0.19, "least_direct_gap_slope_with_log_volume_eV": -0.43, "log_moment_slope_with_log_volume": -0.01, "hydrostatic_bulk_modulus_GPa": 28.6}, "ground_state": {"method": "r²SCAN+U", "program": "dft", "energy_above_hull_meV_per_atom": 7, "band_gap_eV": 3.93, "magnetic_order": "antiferromagnetic"}, "notes_on_the_results": {"notes": ["With 2% less and more volume (steps of 0.02 in ln V), and the shape and atoms relaxed, in the same magnetic order, the pressure changes by +0.60 and −0.54 GPa, which is a bulk modulus of 28.6 GPa. Each 1% of volume changes a by 0.52% and c by −0.04%.", "The r²SCAN+U gap changes by +4 meV when squeezed and by −4 meV when stretched, so dE/d ln V is −0.19 eV and dE/dP is 6.5 meV per GPa.", "The least direct gap changes by +8 meV when squeezed and by −9 meV when stretched, so its dE/d ln V is −0.43 eV and its dE/dP is 15.1 meV per GPa.", "The integral of the spin density's size, which is 0.63 μB per atom, changes by +0.02% when squeezed and by −0.02% when stretched, so d ln m/d ln V is −0.01.", "A slope of under 1 eV in the volume is within the method's error, so even its sign is unsure."]}, "run_times": {"this_property": ["r²SCAN+U relaxation in a fixed cell, 9 runs (16 atoms, 200 k-points, spin-polarised): from 32 s (3 steps) to 54 s (4 steps) on 16 vCPUs (AMD EPYC), summing to 6.2 min.", "r²SCAN+U single point with band energies, 3 runs (16 atoms, 200 k-points, bands at 73 k-points, spin-polarised): 20 s each on 16 vCPUs (AMD EPYC), summing to 60 s.", "Together these used 1.9 vCPU-hours."]}}